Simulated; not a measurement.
{"formula": "Cu2TeSe3", "space_group": "Cc", "property": "band gap", "method": {"name": "HSE06, without phonons or spin–orbit coupling, but for the values that name the coupling", "program": "dft", "known_error": "In our tests on 80 compounds of Cu or Ag, HSE06 missed the measured gap by 0.35 eV on average, and was usually too narrow."}, "notes": ["HSE06's band edges were sought on its k-mesh, at points where the ground state's bands lie at or near their edges, and where its own levels pointed to a narrower gap. So a place that symmetry doesn't fix is usually taken from those bands, and is only rough.", "The change that spin–orbit coupling makes to the gap is from HSE06 made self-consistent with it.", "Coordinates of k are in the reciprocal axes of the conventional cell."], "structure": {"cell": {"a": 6.773, "b": 11.558, "c": 7.581, "beta": 109.39}, "sites": [["Cu", "4a", 0, 0.0588, 0], ["Cu", "4a", 0.0455, 0.2601, 0.5172], ["Te", "4a", 0.0082, 0.3677, 0.9713], ["Se", "4a", 0.3646, 0.0604, 0.0403], ["Se", "4a", 0.406, 0.3965, 0.1572], ["Se", "4a", 0.4131, 0.2849, 0.6814]], "relaxed_in": "r²SCAN", "starting_structure": "a calculated one from the Alexandria database"}, "values": {"band_gap_eV": 1.1, "gap_type": "indirect", "valence_top_at": "Γ", "conduction_bottom_at": "near k = (0.26, 1, 0.31)", "least_direct_gap_eV": 1.5, "least_direct_gap_at": "near k = (0.26, 1, 0.31)", "band_gap_with_spin_orbit_eV": 0.98, "least_direct_gap_with_spin_orbit_eV": 1.37}, "ground_state": {"method": "r²SCAN", "program": "dft", "energy_above_hull_meV_per_atom": 57, "band_gap_eV": 0.52, "band_gap_with_spin_orbit_eV": 0.42, "magnetic_order": "none"}, "run_times": {"this_property": ["HSE06 single point with band energies, 2 runs (12 atoms): 25 s (18 k-points, bands at 2 k-points) and 47 s (63 k-points, bands at 14 k-points) on 16 vCPUs.", "HSE06+SOC single point with band energies (12 atoms, 18 k-points, bands at 2 k-points): 2.6 min on 32 vCPUs (Intel Xeon).", "Together these used 1.7 vCPU-hours."]}}